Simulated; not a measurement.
{"formula": "BaPdZrTe3", "space_group": "P2_1/m", "property": "electric field gradients and quadrupole couplings", "method": {"name": "r²SCAN+rVV10", "program": "our DFT code", "known_error": "In our tests on 74 crystals, 83 quadrupole couplings of various elements lay typically 10% from the measured ones, and within 25% four times in five, though small ones can be far off."}, "notes": ["The gradients are for atoms at rest. Vzz is the tensor's principal value of largest size. A coupling is the size of eQVzz/h, for the isotope's tabulated quadrupole moment Q (Stone, IAEA, INDC(NDS)-0833, 2021). A site's number counts its element's sites in the structure's order.", "Spin–orbit coupling is left out, which can move the gradients at and beside Te. In our tests it moved some heavy elements' by next to nothing, and Bi's in Bi₂Se₃ by over half.", "The gradient at Pd is what is left of large parts that cancel. In our repeats of gradients over 0.3 × 10²¹ V/m² that passed our other checks, our DFT code's and VASP's sizes differed by over a quarter at 3 of 36 sites of Pd and 12 of 55 of Pt."], "caution": "Some of these results are doubtful; see the notes after them.", "structure": {"cell": {"a": 8.319, "b": 4.221, "c": 10.61, "beta": 109.51}, "sites": [["Ba", "2e", 0.2398, 0.25, 0.2029], ["Pd", "2e", 0.415, 0.25, 0.886], ["Zr", "2e", 0.7886, 0.25, 0.3207], ["Te", "2e", 0.4288, 0.25, 0.6381], ["Te", "2e", 0.7629, 0.25, 0.0523], ["Te", "2e", 0.9413, 0.25, 0.6242]], "relaxed_in": "r²SCAN+rVV10", "starting_structure": "a calculated one from the Alexandria database"}, "values": {"sites": {"Ba": {"Vzz_1e21_V_per_m2": -4.0, "asymmetry": 0.93, "Vzz_axis": "at 53° to its shortest bond (to Te)", "isotope": "137Ba", "quadrupole_coupling_size_MHz": 22.8, "highest_NQR_line_MHz": 12.9}, "Pd": {"Vzz_1e21_V_per_m2": 2.04, "asymmetry": 0.46, "isotope": "105Pd", "quadrupole_coupling_size_MHz": 32.5, "highest_NQR_line_MHz": 9.39}, "Zr": {"Vzz_1e21_V_per_m2": -4.12, "asymmetry": 0.41, "isotope": "91Zr", "quadrupole_coupling_size_MHz": 17.5, "highest_NQR_line_MHz": 5.1}, "Te1": {"Vzz_1e21_V_per_m2": 16.0, "asymmetry": 0.47}, "Te2": {"Vzz_1e21_V_per_m2": -16.0, "asymmetry": 0.76}, "Te3": {"Vzz_1e21_V_per_m2": -5.23, "asymmetry": 0.76}}}, "ground_state": {"method": "r²SCAN+rVV10", "program": "our DFT code", "energy_above_hull_meV_per_atom": 9, "magnetic_order": "none"}, "notes_on_the_results": {"notes": ["At Pd, Zr, Te1, Te2 and Te3, a coarser mesh of k-points may change the gradient by up to a quarter, or by 0.04 × 10²¹ V/m² where it is small.", "Where the asymmetry is near 1, Vzz's sign and axis say little.", "The remaining notes are on the crystal's structure and ground state.", "The ground state's bands, in r²SCAN+rVV10, touch or overlap only slightly, and that functional can close a real gap."]}, "run_times": {"this_property": ["Our DFT code, r²SCAN+rVV10 single point with electric field gradients, 2 runs (12 atoms): 19 s (240 k-points) and 37 s (546 k-points) on 16 vCPUs (AMD EPYC)."]}}